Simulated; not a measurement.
{"formula": "CdSO4", "space_group": "Pmn2_1", "property": "relaxed structure and ground state", "method": {"name": "r²SCAN+D4", "program": "dft", "in_general": "The crystal is relaxed with density functional theory in a plane-wave PAW code, using r²SCAN+D4, with spin. That is r²SCAN, a meta-GGA functional, with the D4 correction for dispersion forces. DFT starts from a learned potential's guess (PET-MAD or PET-OMat) where that lies near the starting structure, and from the starting structure too where the guess goes far. A few collinear magnetic orders are tried wherever a moment survives, and the relaxation keeps the starting symmetry unless such an order lowers it. All this is at 0 K, for perfectly ordered crystals, without zero-point energy, spin–orbit coupling or a Hubbard U. D4 adds an attraction between pairs of atoms, whose strength goes by their elements, their numbers of neighbours and their estimated charges, and a term for triples. For many elements the pairs' strength can change abruptly with the number of neighbours, which put steps of up to 40 meV per atom in the energies of their measured crystals as we scaled the cells. Such steps turned up with Be, Na, Mg, K, Ca, Cr, Mn, Fe, Co, Ni, Rb, Sr, Tc, Ru, Pd, In, Sn, Cs, Ba, Eu, Re, Os, Tl and Pb, though seldom with some of them. Smaller ones, of up to about 7 meV per atom, also turned up with some of the other elements, most often Mo and W.", "caveats": ["This is the usual orthorhombic CdSO₄. We have no sound structure of the trigonal form that has also been reported."]}, "structure": {"cell": {"a": 6.575, "b": 4.677, "c": 4.706}, "sites": [["Cd", "2a", 0, 0.1425, 0], ["S", "2a", 0, 0.6637, 0.4827], ["O", "2a", 0, 0.3543, 0.4248], ["O", "2a", 0, 0.699, 0.7949], ["O", "4b", 0.1795, 0.8042, 0.3513]], "relaxed_in": "r²SCAN+D4", "starting_structure": "a measured one from the Crystallography Open Database", "before_relaxation": {"space_group": "Pmn2_1", "cell": {"a": 6.558, "b": 4.698, "c": 4.719}, "sites": [["Cd", "2a", 0, 0.1416, 0], ["S", "2a", 0, 0.6657, 0.4806], ["O", "2a", 0, 0.36, 0.4203], ["O", "2a", 0, 0.7009, 0.7921], ["O", "4b", 0.1798, 0.8052, 0.3513]]}}, "values": {"volume_Å3_per_atom": 12.06, "density_g_per_cm3": 4.78, "formation_energy_eV_per_atom": -1.576, "band_gap_eV": 4.06, "least_direct_gap_eV": 4.4, "magnetic_order": "none"}, "measured": ["Measured at an unlisted temperature: a = 6.558 Å, b = 4.698 Å and c = 4.719 Å (Zeitschrift für Kristallographie 153, 121, 1980; COD 8103529). The relaxed volume is 0.5% smaller. In the measured cell, the relaxed fractional coordinates put every atom within 0.03 Å of its measured place."], "notes_on_the_results": {"notes": ["Relaxed CdSO₄: space group Pmn2_1, 12 atoms in the primitive cell, 12.06 Å³ per atom, 4.78 g/cm³", "Neighbours: Cd has 8 O (4 at 2.23 to 2.29 and 4 at 2.58 to 2.88 Å). S has 4 O (1 at 1.47, 1 at 1.48 and 2 at 1.49 Å). O1 has 1 S at 1.47 Å and 2 Cd at 2.23 and 2.88 Å. O2 has 1 S at 1.48 Å and 2 Cd at 2.29 and 2.78 Å. O3 has 1 S at 1.49 Å and 2 Cd at 2.23 and 2.58 Å. The shortest Cd–S distance is 3.19 Å.", "Formation energy: −1.576 eV per atom, from hcp Cd (space group P6_3/mmc), orthorhombic S₈ (space group Fddd) and O₂ molecules.", "Magnetism: no moments survive from a start with parallel spins.", "Band gap (r²SCAN+D4): 4.06 eV, indirect, from the zone-boundary point k = (0, 0.5, 0) to Γ. The least direct gap is 4.40 eV, at Γ. Here k is in the reciprocal axes of the conventional cell."]}, "run_times": {"this_calculation": ["r²SCAN+D4 single point, 2 runs (12 atoms): 13 s (72 k-points, spin-polarised) and 13 s (280 k-points) on 4 vCPUs (AMD EPYC).", "r²SCAN+D4 relaxation (12 atoms, 72 k-points, 7 steps): 15 s on 4 vCPUs (AMD EPYC).", "r²SCAN+D4 single point with band energies, 2 runs (12 atoms, 72 k-points): 7 s (bands at 18 k-points) and 14 s (bands at 103 k-points) on 4 vCPUs (AMD EPYC).", "Together these used 4.1 vCPU-minutes."]}}